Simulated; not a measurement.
{"formula": "Tl6NpCl12", "space_group": "P-1", "property": "Bader charges", "method": {"name": "r²SCAN+U (U = 1 eV on Np), with Bader's analysis of the density", "program": "our DFT code", "known_error": "In our tests on over 100 crystals, our DFT code's and VASP's mean charges of an element differed by 0.01 e in the median, and by about 0.3 e at most, in perchlorates, where our DFT code's match a calculation with all the electrons."}, "notes": ["Sites are numbered by element in the order of the structure's list, and are given only where an element's atoms differ by 0.05 e or more.", "A Bader charge is not an oxidation state: in a salt it's usually smaller, and in an alloy it also counts how the atoms share the space.", "Our own script averages the atoms' charges, and gives any maximum of the density on a bond between two like atoms of a non-metal or metalloid to those atoms.", "The values leave out spin–orbit coupling.", "The remaining notes are on the crystal's structure and ground state.", "The ground state's moments on neptunium are the spins alone, without the orbital moments that spin–orbit coupling brings. The real moments on neptunium, and their order, may be quite different, or they may vanish.", "An order of f orbitals can distort a crystal far more here than it really does.", "r²SCAN+U can choose the wrong magnetic order, or give one to a crystal that really has none."], "caution": "The crystal's structure or ground state is in some doubt; see the notes after the results.", "structure": {"cell": {"a": 8.569, "b": 8.768, "c": 17.839, "alpha": 96.44, "beta": 101.09, "gamma": 99.44}, "sites": [["Tl", "2i", 0.1257, 0.3162, 0.3014], ["Tl", "2i", 0.1722, 0.2978, 0.7903], ["Tl", "2i", 0.3016, 0.6369, 0.0695], ["Tl", "2i", 0.3435, 0.6247, 0.5657], ["Tl", "2i", 0.364, 0.8717, 0.347], ["Tl", "2i", 0.3687, 0.8083, 0.8284], ["Np", "1a", 0, 0, 0], ["Np", "1b", 0, 0, 0.5], ["Cl", "2i", 0.0043, 0.0654, 0.6502], ["Cl", "2i", 0.0378, 0.3018, 0.0352], ["Cl", "2i", 0.0569, 0.2924, 0.4821], ["Cl", "2i", 0.0576, 0.0267, 0.8605], ["Cl", "2i", 0.1021, 0.6479, 0.2027], ["Cl", "2i", 0.2087, 0.4982, 0.7006], ["Cl", "2i", 0.3081, 0.9947, 0.5248], ["Cl", "2i", 0.3086, 0.0016, 0.048], ["Cl", "2i", 0.3448, 0.4784, 0.9116], ["Cl", "2i", 0.3845, 0.5521, 0.3992], ["Cl", "2i", 0.3992, 0.1586, 0.7788], ["Cl", "2i", 0.4126, 0.1816, 0.2764]], "relaxed_in": "r²SCAN+U (U = 1 eV on Np)", "starting_structure": "a calculated one from the Alexandria database"}, "values": {"mean_charges_e": {"Tl": 0.88, "Np": 2.36, "Cl": -0.63}, "charges_of_unlike_sites_e": {"Tl1": 0.76, "Tl2": 1.38, "Tl3": 0.8, "Tl4": 0.77, "Tl5": 0.78, "Tl6": 0.77, "Cl1": -0.66, "Cl2": -0.65, "Cl3": -0.65, "Cl4": -0.64, "Cl5": -0.54, "Cl6": -0.59, "Cl7": -0.66, "Cl8": -0.66, "Cl9": -0.61, "Cl10": -0.7, "Cl11": -0.54, "Cl12": -0.71}, "mean_basin_volumes_Å3": {"Tl": 31.2, "Np": 18.5, "Cl": 33.7}}, "ground_state": {"method": "r²SCAN+U", "program": "our DFT code", "energy_above_hull_meV_per_atom": 43, "magnetic_order": "ferrimagnetic", "kind_of_order_is_decided_in_this_method": false}, "notes_on_the_results": {"notes": ["The basins leave out 5% of the cell, where the density is under 0.001 electrons per bohr³.", "The remaining notes are on the crystal's structure and ground state.", "The crystal's relaxation began in space group R-3 with 19 atoms in the primitive cell, and didn't keep that symmetry.", "The magnetic order is undecided, since the states that were compared may fill their orbitals differently. Its opposed Np moments are equal, as in an antiferromagnet, and it counts as ferrimagnetic only because no symmetry relates their sites.", "Against the structure on which the magnetic orders were first compared, the lowest one's relaxation strains the crystal by up to 6.5% and shifts atoms by up to 1.17 Å.", "Relaxed from the crystal's structure, a start with parallel spins ends as low or lower, so the magnetic order is in doubt."]}, "run_times": {"this_property": ["Our DFT code, r²SCAN+U single point with Bader charges (38 atoms, 36 k-points, spin-polarised): 10 min on 16 vCPUs (Intel Xeon)."]}}